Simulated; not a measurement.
{"formula": "Y5Cu", "space_group": "C2/m", "property": "magnetic moments under pressure", "method": {"name": "r²SCAN, from cells of slightly less and more volume with the shape and atoms relaxed, at 0 K", "program": "dft", "known_error": "In our tests of r²SCAN on three strongly magnetic metals, the net moment's fall with pressure was within 12% of the measured one in two of them, but three times too small in YFe₂, and in 29 crystals whose d ln m/d ln V was 1 or more, another meta-GGA found no magnetic order in half, and typically differed by a factor of two in the rest."}, "caution": "Some of these results are doubtful; see the notes after them.", "values": {"log_moment_slope_with_log_volume": 1.01, "hydrostatic_bulk_modulus_GPa": 44.7}, "structure": {"cell": {"a": 12.274, "b": 3.611, "c": 8.582, "beta": 112.52}, "sites": [["Y", "2a", 0, 0, 0], ["Y", "4i", 0.3305, 0, 0.2087], ["Y", "4i", 0.3683, 0, 0.6307], ["Cu", "2c", 0, 0, 0.5]], "relaxed_in": "r²SCAN", "starting_structure": "a calculated one from the Alexandria database"}, "ground_state": {"method": "r²SCAN", "program": "dft", "energy_above_hull_meV_per_atom": 67, "magnetic_order": "antiferromagnetic"}, "notes_on_the_results": {"notes": ["With 2% less and more volume (steps of 0.02 in ln V), and the shape and atoms relaxed, in the same magnetic order, the pressure changes by +0.92 and −0.87 GPa, which is a bulk modulus of 44.7 GPa. Each 1% of volume changes a by 0.34%, b by 0.25% and c by 0.39%, and the angles too.", "The integral of the spin density's size, which is 0.37 μB per atom, changes by −2.14% when squeezed and by +1.89% when stretched, so d ln m/d ln V is 1.01.", "Its elastic constants didn't settle whether the structure is mechanically stable, and these results are for it with its symmetry kept.", "The remaining notes are on the crystal's structure and ground state.", "DFT often gives a metal weak moments that the real one lacks, so this one's may not be real.", "In its magnetic order, a distortion shifts atoms by up to 0.03 Å, which is averaged out in the structure that is given."]}, "run_times": {"this_property": ["r²SCAN relaxation in a fixed cell, 7 runs (24 atoms, 150 k-points, spin-polarised): from 3.1 min (1 step) to 12 min (4 steps) on 16 vCPUs (Intel Xeon), summing to 45 min."]}}